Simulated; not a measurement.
{"formula": "Ce2Rh2Ga", "space_group": "P-1", "property": "electric field gradients and quadrupole couplings", "method": {"name": "r²SCAN", "program": "dft", "known_error": "In our tests on 74 crystals, none a known magnet or with a U, 83 quadrupole couplings lay typically 10% from the measured ones, but small ones can be far off, and in four salts with nearly degenerate d orbitals Fe's Mössbauer splittings were mostly 1.6 to 3 times too large."}, "notes": ["The gradients are for atoms at rest. Vzz is the tensor's principal value of largest size. A coupling is the size of eQVzz/h, for the isotope's tabulated quadrupole moment Q (Stone, IAEA, INDC(NDS)-0833, 2021). A site's number counts its element's sites in the structure's order.", "Spin–orbit coupling is left out, which can move the gradients at and beside Ce. In our tests it moved some heavy elements' by next to nothing, and Bi's in Bi₂Se₃ by over half.", "The gradients are those of the magnetic state, whose order, uneven filling of the orbitals or slight distortion can give a site a gradient or an asymmetry that the structure's symmetry forbids. Where it makes a site's atoms differ, the largest is given. An NQR line leaves out the hyperfine field of that order, which would split it.", "The remaining notes are on the crystal's structure and ground state.", "The crystal's structure is within 0.1 Å of space group C2/m.", "r²SCAN leaves the 4f electron of trivalent Ce at the Fermi level, which can make an insulator a metal. A partly filled 4f shell has several states in r²SCAN, and a calculation can end in one that is up to 0.1 eV per atom above the lowest.", "r²SCAN can give a metal moments that are too large, or that the real one lacks, and can choose the wrong order."], "caution": "Some of these results are doubtful; see the notes after them.", "values": {"sites": {"Ce1": {"Vzz_1e21_V_per_m2": null}, "Ce2": {"Vzz_1e21_V_per_m2": null}, "Rh1": {"Vzz_1e21_V_per_m2": 18.3, "asymmetry": 0.37}, "Rh2": {"Vzz_1e21_V_per_m2": 17.8, "asymmetry": 0.41}, "Ga1": {"Vzz_1e21_V_per_m2": 14.2, "asymmetry": 0.49, "Vzz_axis": "at 90° to its shortest bond (to Rh)", "isotope": "69Ga", "quadrupole_coupling_size_MHz": 58.6, "highest_NQR_line_MHz": 30.5}, "Ga2": {"Vzz_1e21_V_per_m2": -1.39, "asymmetry": 0.59, "Vzz_axis": "at 31° to its shortest bond (to Rh)", "isotope": "69Ga", "quadrupole_coupling_size_MHz": 5.74, "highest_NQR_line_MHz": 3.03}}}, "structure": {"cell": {"a": 5.369, "b": 5.387, "c": 7.823, "alpha": 87.48, "beta": 87.24, "gamma": 64.85}, "sites": [["Ce", "2i", 0.1547, 0.1518, 0.5822], ["Ce", "2i", 0.3367, 0.3399, 0.1313], ["Rh", "2i", 0.146, 0.638, 0.7731], ["Rh", "2i", 0.3636, 0.8481, 0.2259], ["Ga", "1a", 0, 0, 0], ["Ga", "1h", 0.5, 0.5, 0.5]], "relaxed_in": "r²SCAN", "starting_structure": "a calculated one from the Open Quantum Materials Database"}, "ground_state": {"method": "r²SCAN", "program": "dft", "energy_above_hull_meV_per_atom": 26, "magnetic_order": "antiferromagnetic", "kind_of_order_is_decided_in_this_method": false}, "notes_on_the_results": {"notes": ["In 10²¹ V/m², Vzz comes out as −5.82 (asymmetry 0.41) at Ce1 and −9.74 (asymmetry 0.17) at Ce2. That isn't given as a value, since the f shell may be partly filled, and this calculation can't be relied on for which of its orbitals are filled.", "By Löwdin's projections, Ga1's p orbital along the axis of Vzz holds 0.59 electrons, and the two across it 0.81 each on average; Ga2's p orbital along the axis of Vzz holds 0.80 electrons, and the two across it 0.77 each on average. These counts move charge from anions to cations, so they compare only between sites with like neighbours, and to about 0.03 electron. In our tests such counts followed large changes of a gradient, but not always those of about 10%.", "At Rh1 and Rh2, a coarser mesh of k-points may change the gradient by up to a quarter, or by 0.04 × 10²¹ V/m² where it is small.", "The remaining notes are on the crystal's structure and ground state.", "The crystal's relaxation began in space group Cmce with 10 atoms in the primitive cell, and didn't keep that symmetry.", "The magnetic order is undecided, since the lowest states are too close to rank with confidence."]}, "run_times": {"this_property": ["r²SCAN single point with electric field gradients, 2 runs (20 atoms, spin-polarised): 10 min (225 k-points) and 20 min (504 k-points) on 16 vCPUs (AMD EPYC).", "r²SCAN single point (20 atoms, 256 k-points, spin-polarised): 10 min on 16 vCPUs (AMD EPYC).", "Together these used 11 vCPU-hours."]}}